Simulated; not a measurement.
{"formula": "Cu3SnP7", "space_group": "P2_1/m", "property": "spin–orbit splittings at the band edges", "method": {"name": "r²SCAN with spin–orbit coupling", "program": "dft", "known_error": "In our tests on 11 semiconductors with no atom heavier than tellurium, r²SCAN's split-off energies were typically 5% under the measured ones (in Carrier and Wei, arXiv:cond-mat/0403409), while its gaps are usually too narrow, and its spin splittings have had only one test against measurement (Sakano et al., arXiv:1205.3005)."}, "notes": ["The bands, and so the gap, were made self-consistent with spin–orbit coupling, with no atom moved.", "The crystal has an inversion, which with time reversal keeps every level twofold, so no band's spins are split.", "Coordinates of k are in the reciprocal axes of the conventional cell."], "values": {"r²SCAN_gap_without_the_coupling_eV": 0.69, "r²SCAN_gap_with_the_coupling_eV": 0.69, "valence_top_at": "near k = (0.32, 0, −0.52)", "conduction_bottom_at": "zone-boundary point k = (0.5, 0, −0.5)", "valence_spin_splitting_meV": 0, "valence_spin_splitting_coefficient_α_eV_Å": 0, "conduction_spin_splitting_meV": 0, "conduction_spin_splitting_coefficient_α_eV_Å": 0}, "structure": {"cell": {"a": 6.202, "b": 10.752, "c": 6.148, "beta": 108.74}, "sites": [["Cu", "2e", 0.1811, 0.25, 0.3898], ["Cu", "4f", 0.1888, 0.0935, 0.8153], ["Sn", "2e", 0.5269, 0.25, 0.7888], ["P", "2e", 0.7982, 0.25, 0.2239], ["P", "4f", 0.1961, 0.5882, 0.299], ["P", "4f", 0.3, 0.0942, 0.2075], ["P", "4f", 0.3277, 0.5744, 0.6739]], "relaxed_in": "r²SCAN", "starting_structure": "a guess, made by putting other elements into another crystal's structure, and relaxing or resizing it with learned potentials"}, "ground_state": {"method": "r²SCAN", "program": "dft", "energy_above_hull_meV_per_atom": 18, "magnetic_order": "none"}, "notes_on_the_results": {"notes": ["Without the coupling, neither edge is a threefold level that lies clear of the other bands, so no split-off energy is given.", "The remaining notes are on the crystal's structure and ground state.", "At its size, the gap in r²SCAN is typically 20 to 40% too narrow, by our tests, and can be under half the real one."]}, "run_times": {"this_property": ["r²SCAN+SOC single point with band energies (22 atoms, 48 k-points, with a search for the band edges over many further k-points): 21 s on 16 vCPUs (AMD EPYC)."]}}